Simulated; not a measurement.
{"formula": "Y6Sb5Se", "space_group": "C2/m", "property": "plasma frequency and Fermi velocity", "method": {"name": "r²SCAN+rVV10", "program": "The DFT code and BoltzTraP2 26.3.1", "known_error": "In our tests on 28 metals, its plasma frequencies missed the measured ones by 13% in the median and were mostly too high, most of all in the magnets Fe and FeSn, at 1.7 and 2.6 times the measured."}, "notes": ["BoltzTraP2 interpolated the bands from 464 irreducible k-points. The sums over the Fermi surface are at 300 K, without spin–orbit coupling. The plasma frequency is Drude's, unscreened. All electrons are taken to have one mean free path λ, which isn't calculated. Correlations that make electrons heavier are left out."], "structure": {"cell": {"a": 7.489, "b": 12.977, "c": 7.489, "beta": 109.45}, "sites": [["Y", "4i", 0.2541, 0, 0.75], ["Y", "8j", 0.2469, 0.3354, 0.7473], ["Sb", "2a", 0, 0, 0], ["Sb", "4g", 0, 0.3318, 0], ["Sb", "4h", 0, 0.1664, 0.5], ["Se", "2d", 0, 0.5, 0.5]], "relaxed_in": "r²SCAN+rVV10", "starting_structure": "a calculated one from the Alexandria database"}, "values": {"plasma_frequency_eV": 3.04, "rms_fermi_velocity_1e5_m_per_s": 7.33, "resistivity_times_mean_free_path_1e-16_ohm_m2": 39.4, "lowest_plasma_frequency_eV": 2.97, "highest_plasma_frequency_eV": 3.15, "resistivity_times_mean_free_path_along_best_axis_1e-16_ohm_m2": 36.6, "resistivity_times_mean_free_path_along_worst_axis_1e-16_ohm_m2": 41.1}, "ground_state": {"method": "r²SCAN+rVV10", "program": "dft", "energy_above_hull_meV_per_atom": 0, "magnetic_order": "none"}, "notes_on_the_results": {"notes": ["The plasma frequency is 3.15 eV at 13° from the normal to the bc plane, 3.01 at 13° from c and 2.97 along b, with a root mean square of 3.04. On their own k-mesh, these sums have 0.19 states per eV and atom at the Fermi level.", "The resistivity times λ is 36.6 × 10⁻¹⁶ Ω m² at 9° from the normal to the bc plane, 40.8 at 9° from c and 41.1 along b, with a harmonic mean of 39.4."]}, "run_times": {"this_property": ["r²SCAN+rVV10 single point with band energies, 5 runs (12 atoms, 135 k-points): from 11 s (bands at 77 k-points) to 32 s (bands at 464 k-points) on 16 vCPUs (AMD EPYC), summing to 2.0 min.", "BoltzTraP2, band interpolation and Boltzmann transport, 3 runs (12 atoms, 6 bands): from 6 s (464 irreducible k-points) to 8 s (183 irreducible k-points) on 4 vCPUs (Intel Xeon), summing to 22 s.", "Together these used 33 vCPU-minutes."]}}